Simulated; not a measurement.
{"formula": "C12H11ClO", "space_group": "Cc", "property": "relaxed structure and formation energy", "method": {"name": "r²SCAN+rVV10", "program": "dft", "known_error": "On molecular and organic crystals with hydrogen in our tests, none with a Hubbard U, it put 14 formation energies 0.1 eV per atom below their measured enthalpies, and made volumes 5% too small, on average. Its competing phases and elements may have used any of our builds. Put on one zero, their energies agreed within 0.13 meV per atom in nine of ten, but about one magnetic run in fifty ended in another state."}, "notes": ["The hull is built from a list of measured and predicted phases of these elements, in the same method. Most of those were relaxed by a learned potential and then loosely by DFT, which in a few left the potential's cell as it was.", "The formation energy leaves out zero-point energy, which matters with so much hydrogen.", "The cohesive energy is relative to free atoms, and not to free molecules.", "An organic compound can lie far above the hull and still keep, since its bonds change only over high barriers.", "The groups are judged by their atoms' distances, and leave out bonds to metals.", "A label such as C1 counts that element's sites, in the structure's order.", "The formation energy is relative to graphite, H₂ molecules, O₂ molecules and Cl₂ molecules.", "Our list of phases has no other structure of this formula, so none was compared.", "In a crystal of molecules, the gap in r²SCAN+rVV10 was typically 35 to 45% narrower than by G₀W₀ in our tests."], "structure": {"cell": {"a": 8.35, "b": 19.537, "c": 6.789, "beta": 123.1}, "sites": [["C", "4a", 0, 0.0045, 0], ["C", "4a", 0.0013, 0.0751, 0.0009], ["C", "4a", 0.0541, 0.1136, 0.5341], ["C", "4a", 0.1495, 0.1784, 0.6001], ["C", "4a", 0.1589, 0.0465, 0.5987], ["C", "4a", 0.1527, 0.4944, 0.2827], ["C", "4a", 0.1584, 0.4234, 0.286], ["C", "4a", 0.205, 0.3451, 0.8142], ["C", "4a", 0.3241, 0.4697, 0.8892], ["C", "4a", 0.331, 0.3871, 0.3935], ["C", "4a", 0.3313, 0.3106, 0.3939], ["C", "4a", 0.3602, 0.3967, 0.9113], ["H", "4a", 0.0178, 0.4784, 0.701], ["H", "4a", 0.0564, 0.2242, 0.5338], ["H", "4a", 0.0272, 0.3939, 0.2078], ["H", "4a", 0.104, 0.3531, 0.6251], ["H", "4a", 0.1234, 0.3513, 0.8959], ["H", "4a", 0.2431, 0.0417, 0.5198], ["H", "4a", 0.1855, 0.2909, 0.2933], ["H", "4a", 0.2611, 0.0414, 0.7889], ["H", "4a", 0.2591, 0.293, 0.8429], ["H", "4a", 0.4091, 0.2903, 0.3191], ["H", "4a", 0.4018, 0.2901, 0.5725], ["O", "4a", 0.3245, 0.1852, 0.7237], ["Cl", "4a", 0.2198, 0.118, 0.1399]], "relaxed_in": "r²SCAN+rVV10", "before_relaxation": {"source": "a measured one from the Crystallography Open Database", "space_group": "Cc", "cell": {"a": 8.749, "b": 19.751, "c": 7.146, "beta": 125.57}, "sites": [["C", "4a", 0, 0.0061, 0], ["C", "4a", 0.0059, 0.0758, 0.0039], ["C", "4a", 0.0474, 0.1107, 0.5314], ["C", "4a", 0.1403, 0.1763, 0.5958], ["C", "4a", 0.1542, 0.0452, 0.6017], ["C", "4a", 0.1605, 0.4905, 0.2763], ["C", "4a", 0.1711, 0.4203, 0.2842], ["C", "4a", 0.2044, 0.3498, 0.8033], ["C", "4a", 0.3268, 0.473, 0.8853], ["C", "4a", 0.3413, 0.3856, 0.3954], ["C", "4a", 0.3447, 0.3097, 0.3979], ["C", "4a", 0.3596, 0.3998, 0.9064], ["H", "4a", 0.0421, 0.4807, 0.704], ["H", "4a", 0.0571, 0.2159, 0.533], ["H", "4a", 0.0601, 0.3949, 0.217], ["H", "4a", 0.1181, 0.358, 0.642], ["H", "4a", 0.1401, 0.354, 0.875], ["H", "4a", 0.2181, 0.0399, 0.523], ["H", "4a", 0.2181, 0.293, 0.309], ["H", "4a", 0.2261, 0.0426, 0.758], ["H", "4a", 0.2551, 0.305, 0.827], ["H", "4a", 0.4081, 0.294, 0.333], ["H", "4a", 0.4101, 0.294, 0.553], ["O", "4a", 0.3099, 0.1829, 0.7164], ["Cl", "4a", 0.2229, 0.116, 0.1489]]}}, "values": {"formation_energy_eV_per_atom": -0.128, "energy_above_hull_meV_per_atom": 169, "cohesive_energy_eV_per_atom": 5.02, "band_gap_eV": 2.24, "gap_is_direct": true, "least_direct_gap_eV": 2.24, "density_g_per_cm3": 1.48, "volume_Å3_per_atom": 9.28, "magnetic_order": "none", "covalent_groups_of_non_metals_per_formula_unit": {"C12H11ClO": 1}, "dimensions_of_bonding": 0, "is_polar": true, "nearest_neighbours_Å": {"C–H": 1.08, "C–O": 1.23, "C–C": 1.37, "C–Cl": 1.74}, "neighbours": {"C1, C3, C9, C10 and C12": "3 C at 1.37 to 1.50 Å", "C2": "2 C at 1.38 and 1.40 Å (121° apart) and 1 Cl at 1.74 Å", "C4": "1 H at 1.11 Å, 1 O at 1.23 Å and 1 C at 1.43 Å (O–C–C 124°)", "C5": "2 H at 1.10 Å (106° apart) and 2 C at 1.49 and 1.50 Å (C–C–C 103°)", "C6 and C7": "1 H at 1.08 to 1.09 Å and 2 C at 1.39 to 1.40 Å (C–C–C 119 to 122°)", "C8 and C11": "3 H at 1.09 to 1.10 Å and 1 C at 1.48 to 1.49 Å", "H1, H2, H3, H4, H5, H6, H7, H8, H9, H10 and H11": "1 C at 1.08 to 1.11 Å", "O": "1 C at 1.23 Å", "Cl": "1 C at 1.74 Å"}, "lowest_mixture_of_other_formulas": [{"formula": "CH4", "space_group": "I-43m", "share_of_atoms": 0.4, "formation_energy_eV_per_atom": -0.258, "structure_is_from": "the Materials Project"}, {"formula": "C", "share_of_atoms": 0.4}, {"formula": "(H3O)Cl", "space_group": "R3m", "share_of_atoms": 0.2, "formation_energy_eV_per_atom": -0.969, "structure_is_from": "the Materials Project"}], "energy_above_that_mixture_meV_per_atom": 169}, "measured": ["Measured at 294 K: a = 8.749 Å, b = 19.751 Å, c = 7.146 Å and β = 125.57° (Pani et al., Acta Crystallographica C, 2000; COD 2011145). The relaxed volume is 7.6% smaller. In the measured cell, the relaxed fractional coordinates put every atom but H within 0.13 Å of its measured place, and every H within 0.27 Å. A measured place of H is often rough, above all where it was found with X-rays, which hardly see H and put it too near the atom that it is bonded to."], "notes_on_the_results": {"notes": ["DFT reaches this structure both by itself and after a learned potential has taken the relaxation's first steps. No distortion of lower symmetry was looked for, except any that an order of spins or orbitals brings, so the crystal may be unstable against one.", "Its volume ends 8% smaller than in the measured structure from which it began. The calculation leaves out thermal and zero-point expansion.", "The strongest bonds, judged by their lengths, form separate C₁₂H₁₁OCl groups, and the shortest contact between those is H–H at 2.28 Å. Between atoms other than H it is C–O at 3.34 Å.", "No moments survive from a start with parallel spins.", "The band gap is direct, at Γ."]}, "run_times": {"relaxation_and_ground_state": ["The learned potential PET-MAD, first guess at the structure, which DFT may not use (50 atoms): 38 s on 4 vCPUs (AMD EPYC).", "r²SCAN+rVV10 single point, 2 runs (50 atoms, 20 k-points, spin-polarised): 15 to 17 s each on 16 vCPUs (AMD EPYC).", "r²SCAN+rVV10 relaxation, 5 runs (50 atoms): from 10 s (12 k-points, 2 steps) to 32 s (20 k-points, 13 steps) on 16 vCPUs (AMD EPYC), summing to 1.9 min.", "r²SCAN+rVV10 single point with band energies, 2 runs (50 atoms, 20 k-points): 7 s (bands at 5 k-points) and 23 s (bands at 80 k-points) on 16 vCPUs (AMD EPYC).", "Together these used 50 vCPU-minutes."]}}